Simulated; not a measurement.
{"formula": "Na2CaPuSe4", "space_group": "P2/m", "property": "band gap", "method": {"name": "HSE06, without phonons or spin–orbit coupling", "program": "dft", "known_error": "We have no test on such magnets, and in our tests on four magnetic dioxides of actinides HSE06 missed the measured gap by 0.3 eV on average."}, "notes": ["Whether the gap is direct is judged in the zone of the magnetic cell, which is twice as large as the crystal's primitive cell and folds its bands.", "Spin–orbit coupling, which is left out, splits a partly filled f shell, and may change this gap markedly.", "The remaining notes are on the crystal's structure and ground state.", "A partly filled 5f shell has several states in r²SCAN, and a calculation can end in one that is up to 0.1 eV per atom above the lowest, with another gap and another ranking of the magnetic orders.", "r²SCAN puts the filled 5f levels of plutonium too high and the empty ones too low, so the real gap may be much wider than r²SCAN's.", "r²SCAN+rVV10 can choose the wrong magnetic order, or give one to a crystal that really has none."], "caution": "The crystal's structure or ground state is in some doubt; see the notes after the results.", "values": {"band_gap_eV": 1.42, "gap_type": "indirect", "least_direct_gap_eV": 1.49, "band_gap_with_spin_orbit_eV": null}, "structure": {"cell": {"a": 7.179, "b": 4.196, "c": 7.215, "beta": 109.13}, "sites": [["Na", "1a", 0, 0, 0], ["Na", "1e", 0.5, 0.5, 0], ["Ca", "1f", 0, 0.5, 0.5], ["Pu", "1g", 0.5, 0, 0.5], ["Se", "2m", 0.2575, 0, 0.7337], ["Se", "2n", 0.2657, 0.5, 0.2678]], "relaxed_in": "r²SCAN+rVV10", "starting_structure": "a calculated one from the Alexandria database"}, "ground_state": {"method": "r²SCAN+rVV10", "program": "dft", "energy_above_hull_meV_per_atom": 12, "band_gap_eV": 0.75, "band_gap_with_spin_orbit_eV": 0.66, "magnetic_order": "antiferromagnetic"}, "notes_on_the_results": {"notes": ["HSE06 with spin–orbit coupling isn't set up here for magnets. The change that the coupling makes in r²SCAN+rVV10 would leave a gap of 1.32 eV, but what it does to this partly filled shell there needn't hold in HSE06.", "The remaining notes are on the crystal's structure and ground state.", "The ground state's moments on plutonium are the spins alone, without the orbital moments that spin–orbit coupling brings. The real moments on plutonium, and their order, may be quite different, or they may vanish."]}, "run_times": {"this_property": ["HSE06 single point with band energies, 2 runs (16 atoms, 20 k-points, bands at 8 k-points, spin-polarised): 10 to 16 min each on 16 vCPUs.", "PBEsol+U single point, 2 runs (16 atoms, 8 k-points, spin-polarised): 23 to 62 s each on 4 vCPUs (Intel Xeon).", "PBEsol+U search for the lowest filling of the orbitals (16 atoms, 8 k-points, spin-polarised, light settings): 1.9 min on 4 vCPUs (Intel Xeon).", "Together these used 7.3 vCPU-hours."]}}